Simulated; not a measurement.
{"formula": "NbPSe", "space_group": "Immm", "property": "surface energy and work function", "of": {"face": "(0 1 0)", "termination": "P, with Nb2Se2 at 1.27 Å beneath it as cut"}, "method": {"name": "r²SCAN on a slab", "program": "dft", "known_error": "In our r²SCAN tests, work functions were 0.2 eV too low on average and up to 0.7 (37 faces of 16 crystals), and five elements' mean surface energies within 21% of measurement; compounds' are untested."}, "notes": ["The surface stress is rough: in our test on one face of a metal, it went from 0.8 to 1.9 N/m with the mesh and the thickness.", "The cut isn't flat, but goes round some atoms.", "The slab is bare and stoichiometric. A learned potential (PET-OMat) chose its cut and starting positions, from which r²SCAN relaxed it, with its middle held. A reconstruction may have been missed, and no other thickness was tried."], "structure": {"cell": {"a": 3.515, "b": 4.834, "c": 12.423}, "sites": [["Nb", "4i", 0, 0, 0.3841], ["P", "4g", 0, 0.237, 0], ["Se", "4j", 0.5, 0, 0.2131]], "relaxed_in": "r²SCAN", "starting_structure": "a measured one from the Crystallography Open Database", "slab": {"atoms": 30, "thickness_A": 12.1, "surface_cell": {"a": 3.52, "b": 12.42, "gamma": 90.0}}}, "values": {"surface_energy_J_per_m2": 0.52, "work_function_eV": 5.22, "tensile_surface_stress_averaged_over_directions_N_per_m": 2.9, "outer_atoms_move_out_from_slab_middle_A": {"P": -0.07}}, "ground_state": {"method": "r²SCAN", "program": "dft", "energy_above_hull_meV_per_atom": 57, "magnetic_order": "none"}, "notes_on_the_results": {"notes": ["The cut breaks 9.2 Nb–Se (2.70 Å) and 4.6 P–P (2.29 Å) bonds per nm², besides 9.2 Se–Se (3.13 Å) contacts, for the two new faces together."]}, "run_times": {"this_property": ["The learned potential PET-OMat, first guess at the structure, which DFT may not use (6 atoms): 8 s on 4 vCPUs (AMD EPYC).", "The learned potential PET-OMat, screening and relaxations of candidate slabs, 3 runs (at most 112 atoms): from 31 s (1 face) to 1.7 min (13 faces) on 16 vCPUs (AMD EPYC), summing to 2.8 min.", "r²SCAN relaxation in a fixed cell, 3 runs (cell with vacuum): from 26 s (18 atoms, 88 k-points, 5 steps) to 43 s (18 atoms, 66 k-points, 6 steps) on 16 vCPUs (Intel Xeon), summing to 1.7 min.", "r²SCAN single point, 6 runs: from 22 s (18 atoms, 192 k-points, cell with vacuum) to 63 s (18 atoms, 128 k-points, cell with vacuum) on 16 vCPUs (Intel Xeon), summing to 4.2 min.", "Together these used 2.3 vCPU-hours.", "These runs were for 3 cuts of its faces together."]}}